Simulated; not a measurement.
{"fragment": "CH2CHC", "formula": "C3H3", "face": "C54-TiSi₂(111)", "about": "Part of a network of reactions for the thermal atomic layer deposition of TiSi2 on itself. The slab was cut from the crystal at rev-vdW-DF2's lattice (a = 4.805, b = 8.267, c = 8.541 Å), and is 6.9 Å thick, with its lowest 42% of atoms held and Si outermost. In rev-vdW-DF2 it had the lowest surface energy of 26 endings of 9 low-index faces that aren't polar, each in its smallest cell, at chemical potentials midway between those of the film's equilibria with its two neighbouring solids. In rev-vdW-DF2's tests of this slab with Cl, CO and an adatom, a finer k-mesh than the energies' moved an energy of adsorption by up to 0.01 eV (1.1%), a wider cell (where the site was the same) by 0.006 eV (0.5%), and more held layers by 0.04 eV (3.5%), where the percentages are of those energies' mean size. The film is taken to be this form of the crystal, though it may grow in another, or be amorphous.", "method": "Plane-wave PAW DFT. rev-vdW-DF2 made the structures and vibrations, from starts that learned potentials proposed, and r²SCAN+rVV10, optB88-vdW and RPBE are single points on those structures. optB88-vdW is close kin to rev-vdW-DF2, so their agreement shows little, and RPBE has no dispersion, so it binds large fragments too weakly. A star marks what is adsorbed. Each fragment is alone in its cell on a clean face, where a film that grows is crowded and rough. Energies are electronic, with no zero-point energy unless they say so. The slab is Ti24Si48, with its lowest 30 atoms held, in a cell of 1.36 nm² by 22.5 Å, with a dipole correction. Its k-mesh is 2×2 shifted for structures and 3×3 for energies, which are extrapolated from a Gaussian smearing of 0.2 eV. Each energy had a search for lower electronic states. rev-vdW-DF2's also tested for a magnet, and the other methods have spin only where it found one. Free molecules and solids were relaxed in rev-vdW-DF2 too, in cells and meshes of their own, and each method has one cutoff for them and the slab. Atoms count as bonded within 1.22 times the sum of their covalent radii plus 0.1 Å, and hollows of different stacking aren't told apart. Wavenumbers are with the slab held still, so by the reduced mass the stretch of a bond to one of its atoms is too low, by up to about half where that atom is much the lighter.", "search": "The learned potential PET-MAD relaxed 112 starts, which were made by docking it at random sites. It then tried 64 changes to the lowest. Another learned potential relaxed 144 more starts. DFT relaxed 3 of the proposed structures.", "known_errors": ["Against 9 binding energies of H, O and small molecules on Ru, Rh and Ir, derived from measurements, the mean absolute error was 0.33 eV (29% of the mean size) in rev-vdW-DF2, 0.49 (43%) in r²SCAN+rVV10, 0.33 (29%) in optB88-vdW and 0.29 (25%) in RPBE. In rev-vdW-DF2, all of them were too strong. RPBE's error is mostly that of NH₃ and two alkanes, which it binds too weakly or not at all. In rev-vdW-DF2, 7 differences between them of over 0.2 eV (0.61 on average) were 25% off, and 100% had the right sign. So rev-vdW-DF2 missed our pass mark (0.2 eV and 25%, with differences under 50% off and 85% right in sign). Trends between faces are barely tested. No measured case had a halogen, a precursor or a large ligand, or was on Mo or a compound.", "A random 75 early fragments were searched again, about three times as hard and from another seed. In rev-vdW-DF2 that found a state over 0.1 eV lower (3% of a mean formation energy) in 6 of them, by at most 0.8 eV. The larger ones among them had had about 50 to 65 starts on PET-MAD, where later ones have 112."], "first_starts_that_became_something_else_on_PET-MAD": {"cyclo[CCH2CH]*": 3}, "formation_energy_eV": {"reaction": "3 CH4(g) → CH2CHC* + 4.5 H2(g)", "rev-vdW-DF2": 3.33, "r²SCAN+rVV10": 3.76, "optB88-vdW": 3.32, "RPBE": 4.34, "range": "1.02 eV, 28% of their mean size (0.44 eV without RPBE)", "signs": "agree"}, "in_rev-vdW-DF2": {"bonded": "C to 2 Si and 1 Ti; C to 1 Ti; C to 1 Si", "bonds_to_the_slab_Å": {"C1–Si(s)": [1.85, 1.88], "C1–Ti(s)": [2.25], "C2–Ti(s)": [2.4], "C4–Si(s)": [2.0]}, "own_bonds_Å": {"C1–C2": 1.4, "C2–H3": 1.09, "C2–C4": 1.48, "C4–H5": 1.1, "C4–H6": 1.1}, "bader_charge_e": -2.13, "bader_charges_e": {"C1": -1.6, "C2": -0.11, "H3": 0.04, "C4": -0.54, "H5": 0.04, "H6": 0.05}, "work_function_eV": {"clean": 4.68, "with_it": 4.4}, "d_band_centre_of_the_bonded_atoms_when_clean_eV": 1.13, "largest_move_of_a_slab_atom_Å": 0.33, "poses_and_their_eV_above_it_on_the_structures_mesh": [["C to 2 Si and 1 Ti; C to 1 Ti; C to 1 Si", 0.0], ["C to 2 Si and 1 Ti; C to 1 Ti; C to 1 Si and 1 Ti", 0.03], ["C to 2 Si and 2 Ti; C to 1 Si (×2)", 0.39]], "structure_Å": "C1 0.00 0.00 0.74; C2 0.03 -1.23 1.41; H3 0.94 -1.53 1.93; C4 -1.15 -2.11 1.57; H5 -1.00 -2.84 2.38; H6 -2.09 -1.56 1.72; Ti(s) 0.06 -1.46 -0.98; Si(s) -1.18 0.79 -0.49; Si(s) 1.51 0.85 0.11; Si(s) -1.58 -3.31 0.02"}, "run_times": ["a search for a fragment's poses with the learned potential PET-MAD (78 atoms): 508 s on 16 vCPUs (AMD EPYC).", "relaxations with a learned potential, and not DFT (78 atoms): 28 s on one shared H100.", "rev-vdW-DF2 relaxation of a slab, 4 runs (72 to 78 atoms): 25 to 109 s each on 16 vCPUs (AMD EPYC).", "rev-vdW-DF2 single point on a slab, with a search for lower electronic states, 4 runs (72 to 78 atoms): 15 to 209 s each on 16 vCPUs (AMD EPYC).", "r²SCAN+rVV10 single point on a slab, with a search for lower electronic states, 2 runs (72 to 78 atoms): 68 to 99 s each on 16 vCPUs (AMD EPYC).", "optB88-vdW single point on a slab, with a search for lower electronic states, 2 runs (72 to 78 atoms): 23 to 57 s each on 16 vCPUs (AMD EPYC).", "RPBE single point on a slab, with a search for lower electronic states, 2 runs (72 to 78 atoms): 23 to 31 s each on 16 vCPUs (AMD EPYC).", "rev-vdW-DF2 force constants of an adsorbate by finite differences in the DFT code (78 atoms): 509 s on 16 vCPUs (AMD EPYC)."]}